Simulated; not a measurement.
{"formula": "InCl3", "space_group": "C2/m", "property": "relaxed structure and ground state", "method": {"name": "vdW-DF2", "program": "VASP 6.6.1", "in_general": "The crystal is relaxed with density functional theory in VASP, a plane-wave PAW code, using vdW-DF2, a nonlocal van der Waals functional, with spin. DFT starts from a learned potential's guess (PET-MAD or PET-OMat) where that lies near the starting structure, and from the starting structure too where the guess goes far. A few collinear magnetic orders are tried wherever a moment survives, and the relaxation keeps the starting symmetry unless such an order lowers it. All this is at 0 K, for perfectly ordered crystals, without zero-point energy, spin–orbit coupling or a Hubbard U. VASP gives the energies, forces and stresses, and our own optimiser moves the atoms and the cell, with the stress corrected for the finite cutoff."}, "structure": {"cell": {"a": 6.655, "b": 11.499, "c": 6.418, "beta": 109.86}, "sites": [["In", "4g", 0, 0.1664, 0], ["Cl", "4i", 0.2259, 0, 0.2486], ["Cl", "8j", 0.2448, 0.1755, 0.7566]], "relaxed_in": "vdW-DF2", "starting_structure": "a calculated one from the Materials Cloud three-dimensional crystals database, as copied in the data set Massive Atomic Diversity", "before_relaxation": {"space_group": "C2/m", "cell": {"a": 6.454, "b": 11.174, "c": 6.597, "beta": 108.52}, "sites": [["In", "4g", 0, 0.1666, 0], ["Cl", "4i", 0.2167, 0, 0.2319], ["Cl", "8j", 0.2466, 0.1786, 0.7694]]}}, "values": {"volume_Å3_per_atom": 28.87, "density_g_per_cm3": 3.18, "formation_energy_eV_per_atom": -1.274, "band_gap_eV": 2.68, "least_direct_gap_eV": 2.72, "magnetic_order": "none"}, "notes_on_the_results": {"notes": ["Relaxed InCl₃: space group C2/m, 8 atoms in the primitive cell, 28.87 Å³ per atom, 3.18 g/cm³", "Neighbours: In has 6 Cl at 2.61 Å [InCl₆ octahedron, angles 85 to 93°]. Cl1 has 2 In at 2.61 Å (94° apart). Cl2 has 2 In at 2.61 Å (95° apart). The shortest In–In distance is 3.83 Å.", "The strongest bonds, judged by their lengths, form layers, and the shortest contact between those is Cl–Cl at 3.73 Å.", "Formation energy: −1.274 eV per atom, from tetragonal In (space group I4/mmm) and Cl₂ molecules.", "Magnetism: no moments survive from a start with parallel spins.", "Band gap (vdW-DF2): 2.68 eV, indirect, from the zone-boundary point k = (0, 1, 0) to Γ. The least direct gap is 2.72 eV, at Γ. Here k is in the reciprocal axes of the conventional cell."]}, "run_times": {"this_calculation": ["VASP, vdW-DF2 single point (8 atoms, 3×3×3 k-mesh, spin-polarised, light settings): 54 s on 16 vCPUs (AMD EPYC).", "The learned potential PET-OMat, finite-difference Hessian to precondition DFT's relaxation, 2 runs (8 atoms): 15 s each on 4 vCPUs (Intel Xeon).", "VASP, vdW-DF2 relaxation, 2 runs (8 atoms): 2.8 min (3×3×3 k-mesh, 4 steps) and 4.7 min (96 k-points, 3 steps) on 16 vCPUs (AMD EPYC).", "VASP, vdW-DF2 single point with band energies (8 atoms, 36 k-points, bands at 156 k-points): 4.0 min on 16 vCPUs (AMD EPYC).", "Together these used 3.3 vCPU-hours."]}}